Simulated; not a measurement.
{"formula": "Mn7SnN2", "space_group": "P4/mmm", "property": "Mössbauer parameters", "of": {"nucleus": "119Sn"}, "method": {"name": "r²SCAN", "program": "dft", "known_error": "In our tests its isomer shifts missed 27 measured ones by 0.12 mm/s on average, and its splittings were typically a quarter off, and too large for tin(II)."}, "notes": ["The parameters are for atoms at rest. Velocities are for the γ ray of 23.87 keV. The splitting has the sign of eQVzz, for the excited level's tabulated quadrupole moment Q of −132 mb (Stone, IAEA, INDC(NDS)-0833, 2021).", "The hyperfine field rests on the calculated magnetic order, leaves out its orbital and dipolar parts, and isn't given as a value. At Sb in Pd₂MnSb it was 15% too large (Phys. Rev. C 13, OSTI 7362589).", "The isomer shift is against CaSnO₃ or SnO₂, from the density at the nucleus by a straight line that is fitted to the measured shifts of 27 sites. How well it ranks similar crystals hasn't been tested.", "Spin–orbit coupling is left out, which can move the gradients at and beside Sn. In our tests it moved some heavy elements' by next to nothing, and Bi's in Bi₂Se₃ by over half.", "The gradients are those of the magnetic state, whose order, uneven filling of the orbitals or slight distortion can give a site a gradient or an asymmetry that the structure's symmetry forbids.", "The remaining notes are on the crystal's structure and ground state.", "r²SCAN can give a metal moments that are too large, or that the real one lacks, and can choose the wrong order.", "r²SCAN's large moments on Mn made several metals' volumes over 5% too large in our tests."], "values": {"sites": {"Sn": {"isomer_shift_mm_per_s": 1.78, "quadrupole_splitting_mm_per_s": -0.78, "Vzz_1e21_V_per_m2": 9.42, "asymmetry": 0, "Vzz_axis": "along c", "contact_hyperfine_field_T": null}}}, "structure": {"cell": {"a": 4.038, "c": 8.062}, "sites": [["Mn", "1a", 0, 0, 0], ["Mn", "1b", 0, 0, 0.5], ["Mn", "1c", 0.5, 0.5, 0], ["Mn", "4i", 0, 0.5, 0.2353], ["Sn", "1d", 0.5, 0.5, 0.5], ["N", "2g", 0, 0, 0.2442]], "relaxed_in": "r²SCAN", "starting_structure": "a calculated one from the Alexandria database"}, "ground_state": {"method": "r²SCAN", "program": "dft", "energy_above_hull_meV_per_atom": 0, "magnetic_order": "ferrimagnetic"}, "notes_on_the_results": {"notes": ["At Sn the calculation gives a contact hyperfine field of +46.1 T, counted as positive along the crystal's net spin moment.", "By Löwdin's projections, Sn's valence shell holds 1.59 s and 3.56 p electrons, of which the p orbital along the axis of Vzz holds 1.13 electrons, and the two across it 1.21 each on average. These counts move charge from anions to cations, so they compare only between sites with like neighbours, and to about 0.03 electron. In our tests an imbalance of under 0.2 electron followed the gradient poorly. In a few test crystals an s electron was worth about +3.6 mm/s of shift, and a p electron −0.4."]}, "run_times": {"this_property": ["r²SCAN single point with electric field gradients, 2 runs (10 atoms, spin-polarised): 46 s (1,440 k-points) and 61 s (2,800 k-points) on 16 vCPUs (AMD EPYC).", "r²SCAN single point (10 atoms, 648 k-points, spin-polarised): 79 s on 4 vCPUs (AMD EPYC).", "Together these used 34 vCPU-minutes."]}}